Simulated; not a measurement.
{"formula": "Cu7Ag", "space_group": "Fmmm", "property": "electric field gradients and quadrupole couplings", "method": {"name": "r²SCAN", "program": "dft", "known_error": "In our tests on 74 crystals, 83 quadrupole couplings of various elements lay typically 10% from the measured ones, and within 25% four times in five, though small ones can be far off."}, "notes": ["The gradients are for atoms at rest. Vzz is the tensor's principal value of largest size. A coupling is the size of eQVzz/h, for the isotope's tabulated quadrupole moment Q (Stone, IAEA, INDC(NDS)-0833, 2021). A site's number counts its element's sites in the structure's order."], "caution": "Some of these results are doubtful; see the notes after them.", "values": {"sites": {"Cu1": {"Vzz_1e21_V_per_m2": 0.86, "asymmetry": 0.03, "Vzz_axis": "along b", "isotope": "63Cu", "quadrupole_coupling_size_MHz": 4.59, "highest_NQR_line_MHz": 2.29}, "Cu2": {"Vzz_1e21_V_per_m2": -0.25, "asymmetry": 0.3, "Vzz_axis": "along b", "isotope": "63Cu", "quadrupole_coupling_size_MHz": 1.32, "highest_NQR_line_MHz": 0.67}, "Cu3": {"Vzz_1e21_V_per_m2": -0.14, "asymmetry": 0.05, "Vzz_axis": "at 90° to its shortest bond (to Cu)", "isotope": "63Cu", "quadrupole_coupling_size_MHz": 0.755, "highest_NQR_line_MHz": 0.378}, "Ag": {"Vzz_1e21_V_per_m2": -0.65, "asymmetry": 0.07}}}, "structure": {"cell": {"a": 5.172, "b": 7.283, "c": 10.367}, "sites": [["Cu", "4a", 0, 0, 0], ["Cu", "8i", 0, 0, 0.2437], ["Cu", "16j", 0.25, 0.25, 0.1302], ["Ag", "4b", 0, 0, 0.5]], "relaxed_in": "r²SCAN", "starting_structure": "a calculated one from the Open Quantum Materials Database"}, "ground_state": {"method": "r²SCAN", "program": "dft", "energy_above_hull_meV_per_atom": 60, "magnetic_order": "none"}, "notes_on_the_results": {"notes": ["At Cu3, a coarser mesh of k-points changes the gradient by 6%.", "By Löwdin's projections, Cu1's d orbitals hold 9.81 electrons, and dxy + dx²−y² − (dxz + dyz)/2 − dz² is 0.00, with z along the axis of Vzz; Cu2's d orbitals hold 9.81 electrons, and dxy + dx²−y² − (dxz + dyz)/2 − dz² is 0.00, with z along the axis of Vzz; Cu3's d orbitals hold 9.81 electrons, and dxy + dx²−y² − (dxz + dyz)/2 − dz² is 0.00, with z along the axis of Vzz. These counts move charge from anions to cations, so they compare only between sites with like neighbours, and to about 0.03 electron. A positive imbalance makes Vzz more positive, but uneven p orbitals, which aren't counted, often outweigh it.", "At Ag, a coarser mesh of k-points may change the gradient by up to a quarter, or by 0.04 × 10²¹ V/m² where it is small.", "The remaining notes are on the crystal's structure and ground state.", "Another structure of this formula, one from OQMD in space group Pmmm, lies 10 meV per atom below the crystal."]}, "run_times": {"this_property": ["r²SCAN single point with electric field gradients, 2 runs (8 atoms): 21 s (2,000 k-points) and 36 s (4,032 k-points) on 16 vCPUs (AMD EPYC).", "r²SCAN single point (8 atoms, 1,024 k-points): 50 s on 4 vCPUs (AMD EPYC).", "Together these used 19 vCPU-minutes."]}}